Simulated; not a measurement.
{"material": "I4/mmm Y₂BiO₂(101) on Pm-3m NiAl(110)", "family": "joints between two conductors", "design": {"substrate": "NiAl", "film": "Y2BiO2", "fit": 1}, "method": "One abrupt interface between two stoichiometric slabs in vacuum, at 0 K, with the film strained to the substrate. Indices are on the axes of each space group's standard setting. Each crystal was relaxed beforehand in r²SCAN+rVV10 in VASP. The learned potential PET-MAD ranked its faces and endings, and with D3 chose the arrangement, and but for magnetic metals and some other magnets set the film's thinning and inner displacements and each slab's far face, which DFT holds as they are. r²SCAN+rVV10 in our DFT code (PAW, 480 eV, dipole correction) relaxed up to 6 Å on each side of the interface, and the same atoms of each slab alone, for up to three pairs of endings. The values are those of the pair with the highest work of separation less the cost of its two cuts, which is the potential's less what the bare slabs gain in DFT.", "check_against_measurements": {"summary": "The works were compared with published values for 30 pairs. The 6 pairs of solid elements, whose values rest on estimated surface energies, were 0.27 J/m² off (root mean square), but the 24 of a metal on a carbide, nitride or boride, mostly measured as liquid drops and then raised by 28% (the median by which the solid metals' calculated surface energies exceed their liquids' measured surface tensions), were 1.3 J/m² too high on average, and their differences hardly beat predicting none (1.15 against 1.26 J/m²). The work functions of 41 faces, nearly all of elements, were 0.31 eV off, and 0.11 eV too low on average. Works between other compounds, and the distance, are unchecked. About a fifth of the library was added after this comparison: most of its magnets, ordered alloys and semimetals, every crystal of over 24 atoms, and those with Pr, Nd or a noble gas.", "properties": {"work of separation": {"bar": "missed, with an error in a change of 1.18 J/m², against a bar of 0.45 and 1.44 for predicting no change", "least_change_taken_as_resolved": "1.45 J/m²"}, "contact potential": {"bar": "missed, with an error in a change of 0.41 eV, against a bar of 0.30 and 0.82 for predicting no change", "least_change_taken_as_resolved": "0.45 eV"}}}, "warnings": ["Nothing tests how far the two crystals would react in time, or whether this interface could be grown. Other faces, endings or oxygen contents can give very different values."], "substrate": {"formula": "NiAl", "space_group": "Pm-3m", "lattice_lengths_A": [2.857, 2.857, 2.857], "face": "(110)", "cells_in_the_ending": 1, "outer_planes_before_relaxing": "NiAl, NiAl at 2.0 Å", "on_the_relaxed_bare_face": "each element's outermost atom lies at a depth of 0.0 Å for Al and 0.2 Å for Ni", "bare_work_function_eV": 4.91}, "film": {"formula": "Y2BiO2", "space_group": "I4/mmm", "lattice_lengths_A": [3.855, 3.855, 13.401], "face": "(101)", "cells_in_the_ending": 1, "outer_planes_before_relaxing": "Bi, O at 0.9 Å, Y at 1.2 Å, Y at 2.5 Å", "on_the_relaxed_bare_face": "each element's outermost atom lies at a depth of 0.0 Å for Bi, 0.2 Å for O and 0.4 Å for Y", "note": "The lattice lengths are the unstrained crystal's, and the bare levels the strained film's.", "bare_work_function_eV": 3.97}, "fit": "2 cells of Y₂BiO₂(101) on 5 of NiAl(110), with [010] along [1-10], in 57.7 Å² and 100 atoms; the film is strained by +4.8% and +2.5% in the plane and −3.7% along its normal", "values": {"work_of_separation_J_per_m2": 1.44, "shortest_distance_across_A": 1.89, "contact_potential_eV": -0.94}, "standard_errors": {}, "definitions": {"work_of_separation_J_per_m2": "The energy to part the interface into two relaxed slabs, with the film still strained.", "shortest_distance_across_A": "The shortest distance between an atom of the substrate and one of the film.", "contact_potential_eV": "The film's work function less the substrate's, on the bare faces that join."}, "search": ["the learned potential PET-MAD, with D3's dispersion, relaxed 30 placings of 3 pairs of endings, and has a work of separation of 1.48 J/m² for this one", "NiAl ends, before relaxing and in one cell of its face, in NiAl, NiAl at 2.0 Å", "Y₂BiO₂ ends, before relaxing and in one cell of its face, in Bi, O at 0.9 Å, Y at 1.2 Å, Y at 2.5 Å"], "other_endings": ["in the same DFT with Y₂BiO₂ ending in O, Y at 0.3 Å, Y at 1.5 Å, O at 1.9 Å, which ranks 0.20 J/m² behind: contact potential −2.56 eV and work of separation 1.23 J/m², with a bare work function of 2.35 eV for Y₂BiO₂ and O–Al nearest across (its joined cell's furthest atom, of O, moved 0.55 Å)", "in the same DFT with Y₂BiO₂ ending in Y, O at 0.3 Å, Bi at 1.2 Å, O at 2.2 Å, which ranks 0.32 J/m² behind: contact potential −2.45 eV and work of separation 1.21 J/m², with a bare work function of 2.46 eV for Y₂BiO₂ and O–Al nearest across (its joined cell's furthest atom, of Bi, moved 1.08 Å)"], "bonding": "shortest distance across 1.89 Å (O–Al, the film's atom first); contacts within 1.17 times their covalent radii and 0.7 Å of both atoms' shortest: O–Al 1.7 per nm² at 1.89 Å, O–Ni 1.7 per nm² at 2.04 Å, Bi–Ni 6.9 per nm² at 2.63–3.06 Å, Y–Ni 1.7 per nm² at 2.76 Å, Bi–Al 6.9 per nm² at 2.78–2.99 Å, Y–Al 1.7 per nm² at 2.95 Å", "structure": {"cell_A": [[0.0, 4.041, 0.0], [-14.286, 0.0, 0.0], [0.0, 0.0, 38.4]], "symbols": "Ni Al Ni Al Ni Al Ni Al Ni Al Ni Al Ni Al Ni Al Ni Al Ni Al Ni Al Ni Al Ni Al Ni Al Ni Al Ni Al Ni Al Ni Al Ni Al Ni Al Ni Al Ni Al Ni Al Ni Al Ni Al Ni Al Ni Al Ni Al Ni Al Ni Al O Y Y O Bi O Y Y O Bi O Y Y O Bi O Y Y O Bi O Y Y O Bi O Y Y O Bi O Y Y O Bi O Y Y O Bi", "substrate_atoms": 60, "positions_from_the_learned_potential_A": [[-11.43, 2.02, 6.74], [-10.0, 0.0, 6.61], [-11.43, 4.04, 8.72], [-10.0, 2.02, 8.67], [-11.43, 2.02, 10.69], [-10.0, 4.04, 10.7], [-11.42, 0.0, 12.69], [-10.02, 2.02, 12.7], [-11.45, 2.02, 14.77], [-10.0, 4.04, 14.71], [-11.47, 4.04, 16.65], [-10.01, 2.02, 16.75], [-8.57, 2.02, 6.74], [-7.14, 0.0, 6.61], [-8.57, 4.04, 8.72], [-7.14, 2.02, 8.67], [-8.57, 2.02, 10.69], [-7.14, 4.04, 10.7], [-8.58, 0.0, 12.7], [-7.15, 2.02, 12.69], [-8.61, 2.02, 14.67], [-7.11, 0.0, 14.71], [-8.55, 4.04, 16.66], [-7.13, 2.02, 16.49], [-5.71, 2.02, 6.74], [-4.29, 0.0, 6.61], [-5.72, 4.04, 8.72], [-4.29, 2.02, 8.67], [-5.71, 2.02, 10.69], [-4.29, 4.04, 10.7], [-5.69, 4.04, 12.72], [-4.26, 2.02, 12.69], [-5.67, 2.02, 14.61], [-4.31, 0.0, 14.86], [-5.83, 4.04, 17.05], [-4.36, 2.02, 16.76], [-2.86, 2.02, 6.74], [-1.43, 0.0, 6.61], [-2.86, 4.04, 8.72], [-1.43, 2.02, 8.67], [-2.86, 2.02, 10.69], [-1.43, 4.04, 10.7], [-2.87, 4.04, 12.72], [-1.44, 2.02, 12.72], [-2.9, 2.02, 14.75], [-1.49, 0.0, 14.73], [-2.83, 4.04, 16.84], [-1.32, 2.02, 16.67], [-14.29, 2.02, 6.74], [-12.86, 0.0, 6.61], [-0.0, 4.04, 8.72], [-12.86, 2.02, 8.67], [-14.29, 2.02, 10.69], [-12.86, 4.04, 10.7], [-0.01, 0.0, 12.73], [-12.85, 2.02, 12.69], [-14.25, 2.02, 14.69], [-12.82, 4.04, 14.66], [-14.21, 0.0, 16.52], [-12.87, 2.02, 17.14], [-2.15, 2.03, 31.79], [-1.28, 0.01, 31.37], [-10.94, 0.01, 30.25], [-9.99, 2.03, 29.98], [-13.69, 2.02, 29.42], [-10.45, 0.01, 28.15], [-2.31, 0.01, 27.76], [-12.2, 0.02, 26.71], [-11.19, 2.03, 26.41], [-0.7, 2.02, 25.5], [-11.63, 0.0, 24.59], [-10.61, 2.01, 24.29], [-13.27, 4.04, 23.1], [-12.25, 2.02, 22.81], [-1.61, 2.02, 22.24], [-12.73, 4.04, 20.94], [-11.74, 2.02, 20.69], [-14.22, 4.04, 19.27], [-13.21, 2.02, 19.03], [-2.6, 2.01, 19.15], [-9.29, 0.01, 31.79], [-8.42, 2.03, 31.37], [-3.8, 2.03, 30.25], [-2.85, 0.01, 29.98], [-6.54, 4.04, 29.42], [-3.31, 2.03, 28.15], [-9.46, 2.03, 27.76], [-5.06, 2.05, 26.71], [-4.05, 0.01, 26.41], [-7.84, 0.0, 25.5], [-4.48, 2.02, 24.59], [-3.47, 4.03, 24.29], [-6.14, 2.02, 23.13], [-5.12, 4.04, 22.83], [-8.79, 4.04, 22.2], [-5.58, 2.02, 21.0], [-4.61, 4.04, 20.7], [-7.09, 2.01, 19.42], [-6.15, 4.04, 19.17], [-9.84, 4.04, 18.97]], "relaxed_positions_A": [[-11.43, 2.02, 6.74], [-10.0, 0.0, 6.61], [-11.43, 4.04, 8.72], [-10.0, 2.02, 8.67], [-11.43, 2.02, 10.69], [-10.0, 4.04, 10.7], [-11.42, -0.0, 12.69], [-10.02, 2.02, 12.72], [-11.46, 2.02, 14.83], [-10.0, 4.04, 14.71], [-11.46, 4.04, 16.68], [-9.99, 2.02, 16.78], [-8.57, 2.02, 6.74], [-7.14, 0.0, 6.61], [-8.57, 4.04, 8.72], [-7.14, 2.02, 8.67], [-8.57, 2.02, 10.69], [-7.14, 4.04, 10.7], [-8.58, -0.0, 12.72], [-7.15, 2.02, 12.7], [-8.59, 2.02, 14.7], [-7.1, -0.0, 14.74], [-8.56, 4.04, 16.68], [-7.11, 2.02, 16.52], [-5.71, 2.02, 6.74], [-4.29, 0.0, 6.61], [-5.72, 4.04, 8.72], [-4.29, 2.02, 8.67], [-5.71, 2.02, 10.69], [-4.29, 4.04, 10.7], [-5.69, 4.04, 12.73], [-4.26, 2.02, 12.69], [-5.66, 2.02, 14.6], [-4.33, -0.0, 14.9], [-5.85, 4.04, 17.2], [-4.35, 2.02, 16.8], [-2.86, 2.02, 6.74], [-1.43, 0.0, 6.61], [-2.86, 4.04, 8.72], [-1.43, 2.02, 8.67], [-2.86, 2.02, 10.69], [-1.43, 4.04, 10.7], [-2.87, 4.04, 12.75], [-1.44, 2.02, 12.73], [-2.92, 2.02, 14.75], [-1.48, -0.0, 14.75], [-2.82, 4.04, 16.87], [-1.34, 2.02, 16.68], [-14.29, 2.02, 6.74], [-12.86, 0.0, 6.61], [-0.0, 4.04, 8.72], [-12.86, 2.02, 8.67], [-14.29, 2.02, 10.69], [-12.86, 4.04, 10.7], [-0.0, -0.0, 12.75], [-12.84, 2.02, 12.71], [-14.25, 2.02, 14.7], [-12.81, 4.04, 14.68], [-14.19, -0.0, 16.53], [-12.88, 2.02, 17.17], [-2.18, 2.03, 31.83], [-1.31, 0.01, 31.4], [-10.97, 0.01, 30.29], [-10.02, 2.03, 30.01], [-13.72, 2.02, 29.45], [-10.48, 0.01, 28.18], [-2.35, 0.01, 27.79], [-12.23, 0.03, 26.74], [-11.22, 2.03, 26.44], [-0.73, 2.02, 25.53], [-11.66, 0.0, 24.62], [-10.65, 2.01, 24.32], [-13.26, 4.04, 23.11], [-12.24, 2.02, 22.82], [-1.6, 2.01, 22.38], [-12.75, 4.04, 20.95], [-11.74, 2.02, 20.69], [-14.24, 4.04, 19.29], [-13.22, 2.02, 19.03], [-2.6, 2.02, 19.17], [-9.32, 0.01, 31.83], [-8.45, 2.03, 31.4], [-3.83, 2.03, 30.29], [-2.88, 0.01, 30.01], [-6.57, 4.04, 29.45], [-3.34, 2.03, 28.18], [-9.49, 2.03, 27.79], [-5.09, 2.05, 26.74], [-4.08, 0.01, 26.44], [-7.87, 0.0, 25.53], [-4.51, 2.02, 24.62], [-3.5, 4.03, 24.32], [-6.13, 2.02, 23.14], [-5.11, 4.04, 22.83], [-8.77, 4.04, 22.32], [-5.61, 2.02, 21.0], [-4.65, 4.04, 20.68], [-7.18, 2.02, 19.47], [-6.24, 4.04, 19.21], [-9.86, 4.04, 18.97]], "largest_force_eV_per_A": 0.036}, "run_times": ["structure search with the learned potential PET-MAD and D3 (100 atoms): 157 s on 16 vCPUs (AMD EPYC).", "r²SCAN+rVV10 relaxation of a slab in our DFT code, 7 runs (40 to 100 atoms): 63 to 641 s each on 16 vCPUs (Intel Xeon).", "r²SCAN+rVV10 single point of a slab in our DFT code, 7 runs (40 to 100 atoms): 26 to 207 s each on 16 vCPUs (Intel Xeon)."]}